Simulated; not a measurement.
{"formula": "Ni2IrSb6", "space_group": "P-31m", "property": "electric field gradients and quadrupole couplings", "method": {"name": "r²SCAN", "program": "our DFT code", "known_error": "These runs use's own PAW data, which differ from the ground state's."}, "notes": ["The gradients are for atoms at rest. Vzz is the tensor's principal value of largest size. A coupling is the size of eQVzz/h, for the isotope's tabulated quadrupole moment Q (Stone, IAEA, INDC(NDS)-0833, 2021).", "Spin–orbit coupling is left out, which can move the gradients at and beside Ir and Sb. In our tests it moved some heavy elements' by next to nothing, and Bi's in Bi₂Se₃ by over half."], "caution": "Some of these results are doubtful; see the notes after them.", "structure": {"cell": {"a": 6.668, "c": 5.042}, "sites": [["Ni", "2c", "1/3", "2/3", 0], ["Ir", "1b", 0, 0, 0.5], ["Sb", "6k", 0.3537, 0, 0.261]], "relaxed_in": "r²SCAN", "starting_structure": "a calculated one from the Alexandria database"}, "values": {"sites": {"Ni": {"Vzz_1e21_V_per_m2": 1.15, "asymmetry": 0.0, "isotope": "61Ni", "quadrupole_coupling_size_MHz": 4.49, "highest_NQR_line_MHz": 2.25}, "Ir": {"Vzz_1e21_V_per_m2": -4.0, "asymmetry": 0.0, "Vzz_axis": "along c", "isotope": "191Ir", "quadrupole_coupling_size_MHz": 78.9, "highest_NQR_line_MHz": 39.4}, "Sb": {"Vzz_1e21_V_per_m2": 19.8, "asymmetry": 0.29, "isotope": "121Sb", "quadrupole_coupling_size_MHz": 260, "highest_NQR_line_MHz": 76.8}}}, "ground_state": {"method": "r²SCAN", "program": "our DFT code", "energy_above_hull_meV_per_atom": 69, "magnetic_order": "none"}, "notes_on_the_results": {"notes": ["By Löwdin's projections in our DFT code, Ir's d orbitals hold 8.19 electrons, and dxy + dx²−y² − (dxz + dyz)/2 − dz² is −0.15, with z along the axis of Vzz. These counts move charge from anions to cations, so they compare only between sites with like neighbours, and to about 0.03 electron. A positive imbalance makes Vzz more positive, but uneven p orbitals, which aren't counted, often outweigh it.", "The gradient at Ir is less sure than the known error says.", "The gradient at Ni is less sure than the known error says. In our repeats of gradients over 0.3 × 10²¹ V/m² that passed our other checks, our DFT code's and VASP's sizes differed by over a quarter at 17 of 48 sites of Ni, against 4% of the sites of most other elements.", "At Ni and Sb, a coarser mesh of k-points may change the gradient by up to a quarter, or by 0.04 × 10²¹ V/m² where it is small."]}, "run_times": {"this_property": ["Our DFT code, r²SCAN single point with electric field gradients (9 atoms, 2,304 k-points): 2.7 min on 4 vCPUs (Intel Xeon).", "Our DFT code, r²SCAN single point with electric field gradients on a coarser k-mesh as a check (9 atoms, 1,300 k-points): 1.7 min on 4 vCPUs (Intel Xeon).", "Our DFT code, r²SCAN single point (9 atoms, 640 k-points): 34 s on 4 vCPUs (AMD EPYC).", "Together these used 20 vCPU-minutes."]}}